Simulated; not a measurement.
{"formula": "La2Sc2Ge2H", "space_group": "I4/mmm", "property": "orbital make-up of the electronic states", "method": {"name": "r²SCAN, with Löwdin's projections of the states", "program": "our DFT code", "known_error": "In our tests on 61 crystals, our DFT code and VASP agreed within 0.05 eV on a centre and 1 point on a share nine times in ten, but another choice of orbitals often changes a share by 10 to 60% of itself, and typically moves a centre by 0.1 eV, or by 0.3 for an early metal's d and 0.7 for a metal's p."}, "notes": ["Our DFT code projects the states on free atoms' orbitals, made orthogonal by Löwdin's method, and our own script averages over energy, so counts and shares are approximate.", "A shell's centre is the mean energy of the middle 80% of its filled states, over all its element's atoms, and its marks are the means around their 10% and 90% points. Its count includes its share of the bonds, so a formally empty shell has one too.", "Energies are from the Fermi level, and states are counted down to −12 eV, or −17 for La 5d, Sc 3d, Ge 4s and Ge 4p. A shell may have gaps between its marks, so its centre is a mean and needn't be a level. Weight in a distant band can pull a mark far out, and the centre too.", "Densities of states are of both spins, and are converged to about 5%, except beside narrow peaks and in dips. Those at the Fermi level are averaged over about 0.1 eV, so beside a steep edge they take in its tail.", "The rest of the states lies in shells that aren't named, such as most elements' outer s, or in no orbital, as between the atoms. Most metals' empty p shells aren't projected on, so their neighbours' counts and shares take in part of that weight.", "The d shells of La and Sc are wide enough to take in part of the neighbours' states, so their weight in the filled states and at the Fermi level can be too high.", "The f shell of La is empty in the free atom, so its count is mixed in from other states, and its weight in the filled states and at the Fermi level depends much on the projection.", "The remaining notes are on the crystal's structure and ground state.", "r²SCAN can give a metal moments that are too large, or that the real one lacks, and can choose the wrong order."], "values": {"filled_shells": {"La 5d": {"electrons_per_atom": 2.1, "centre_eV": -1.85, "lower_mark_eV": -6.1, "upper_mark_eV": -0.4}, "La 4f": {"electrons_per_atom": 0.1, "centre_eV": -1.46, "lower_mark_eV": -4.1, "upper_mark_eV": -0.4}, "Sc 3d": {"electrons_per_atom": 1.8, "centre_eV": -1.86, "lower_mark_eV": -6.0, "upper_mark_eV": -0.3}, "Ge 4s": {"electrons_per_atom": 1.4, "centre_eV": -8.23, "lower_mark_eV": -8.8, "upper_mark_eV": -7.2}, "Ge 4p": {"electrons_per_atom": 3.2, "centre_eV": -2.02, "lower_mark_eV": -3.1, "upper_mark_eV": -1.1}, "H 1s": {"electrons_per_atom": 1.2, "centre_eV": -6.04, "lower_mark_eV": -6.5, "upper_mark_eV": -4.6}}, "states_at_the_fermi_level_per_eV_per_atom": 0.48, "mean_states_per_eV_per_atom_in_ranges_from_the_fermi_level": {"−1.5 to 0 eV": 0.51, "−0.3 to 0 eV": 0.35, "0 to 0.3 eV": 0.69, "0 to 1.5 eV": 0.85}, "shares_at_the_fermi_level_percent": {"Sc 3d": 54, "La 5d": 33, "Ge 4p": 5, "La 4f": 3, "the rest": 5}, "states_at_the_fermi_level_per_eV_per_atom_of_its_element": {"La 5d": 0.55, "La 4f": 0.052, "Sc 3d": 0.9, "Ge 4s": 0.004, "Ge 4p": 0.083, "H 1s": 0.004}}, "structure": {"cell": {"a": 4.364, "c": 16.306}, "sites": [["La", "4e", 0, 0, 0.1778], ["Sc", "4c", 0, 0.5, 0], ["Ge", "4e", 0, 0, 0.3814], ["H", "2a", 0, 0, 0]], "relaxed_in": "r²SCAN", "starting_structure": "a calculated one from the Alexandria database"}, "ground_state": {"method": "r²SCAN", "program": "our DFT code", "energy_above_hull_meV_per_atom": 5, "magnetic_order": "ferromagnetic"}, "notes_on_the_results": {"notes": ["Within 1.5 eV of the Fermi level the density of states, per eV and atom and averaged over about 0.1 eV, is highest (1.23) at the upper end of that range. Within 1.5 eV of the Fermi level it is lowest (0.31) at −0.20 eV."]}, "run_times": {"this_property": ["Our DFT code, r²SCAN single point with density of states (7 atoms, 9×9×9 k-mesh, 16×16×16 k-mesh for the density of states, spin-polarised): 50 s on 16 vCPUs (Intel Xeon)."]}}